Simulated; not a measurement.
{"formula": "In7Ga3Sn2", "space_group": "P2/m", "property": "electric field gradients and quadrupole couplings", "method": {"name": "r²SCAN", "program": "dft", "known_error": "In our tests on 74 crystals, 83 quadrupole couplings of various elements lay typically 10% from the measured ones, and within 25% four times in five, though small ones can be far off."}, "notes": ["The gradients are for atoms at rest. Vzz is the tensor's principal value of largest size. A coupling is the size of eQVzz/h, for the isotope's tabulated quadrupole moment Q (Stone, IAEA, INDC(NDS)-0833, 2021). A site's number counts its element's sites in the structure's order.", "Spin–orbit coupling is left out, which can move the gradients at and beside In and Sn. In our tests it moved some heavy elements' by next to nothing, and Bi's in Bi₂Se₃ by over half.", "The remaining notes are on the crystal's structure and ground state.", "r²SCAN puts grey tin, the reference for Sn, about 0.1 eV per atom too far below white tin, the metal (against the real difference in Mehl et al., arXiv:2010.07168). So a metal's formation energy can be about 0.1 eV too high for each Sn atom, as our fit to measured intermetallics also finds, with a wide scatter. That changes its energy above the hull only where elemental Sn is a competing phase."], "caution": "Some of these results are doubtful; see the notes after them.", "structure": {"cell": {"a": 8.643, "b": 4.259, "c": 9.795, "beta": 117.15}, "sites": [["In", "1a", 0, 0, 0], ["In", "2m", 0.3198, 0, 0.7895], ["In", "2n", 0.067, 0.5, 0.79], ["In", "2n", 0.2566, 0.5, 0.5129], ["Ga", "1e", 0.5, 0.5, 0], ["Ga", "2m", 0.4649, 0, 0.3621], ["Sn", "2n", 0.3063, 0.5, 0.1676]], "relaxed_in": "r²SCAN", "starting_structure": "a calculated one from the Alexandria database"}, "values": {"sites": {"In1": {"Vzz_1e21_V_per_m2": 6.02, "asymmetry": 0.14, "isotope": "115In", "quadrupole_coupling_size_MHz": 112, "highest_NQR_line_MHz": 18.7}, "In2": {"Vzz_1e21_V_per_m2": 4.1, "asymmetry": 0.68, "isotope": "115In", "quadrupole_coupling_size_MHz": 76.5, "highest_NQR_line_MHz": 12.3}, "In3": {"Vzz_1e21_V_per_m2": -1.37, "asymmetry": 0.31, "isotope": "115In", "quadrupole_coupling_size_MHz": 25.5, "highest_NQR_line_MHz": 4.22}, "In4": {"Vzz_1e21_V_per_m2": -8.2, "asymmetry": 0.79, "isotope": "115In", "quadrupole_coupling_size_MHz": 153, "highest_NQR_line_MHz": 24.2}, "Ga1": {"Vzz_1e21_V_per_m2": 4.82, "asymmetry": 0.86, "Vzz_axis": "at 70° to its shortest bond (to Sn)", "isotope": "69Ga", "quadrupole_coupling_size_MHz": 19.9, "highest_NQR_line_MHz": 11.1}, "Ga2": {"Vzz_1e21_V_per_m2": 5.41, "asymmetry": 0.94, "Vzz_axis": "at 87° to its shortest bond (to Ga)", "isotope": "69Ga", "quadrupole_coupling_size_MHz": 22.4, "highest_NQR_line_MHz": 12.7}, "Sn": {"Vzz_1e21_V_per_m2": 7.47, "asymmetry": 0.25}}}, "ground_state": {"method": "r²SCAN", "program": "dft", "energy_above_hull_meV_per_atom": 80, "magnetic_order": "none"}, "notes_on_the_results": {"notes": ["At Ga1, a coarser mesh of k-points changes the gradient by 8%.", "By Löwdin's projections, Ga1's p orbital along the axis of Vzz holds 0.63 electrons, and the two across it 0.73 each on average; Ga2's p orbital along the axis of Vzz holds 0.66 electrons, and the two across it 0.74 each on average. These counts move charge from anions to cations, so they compare only between sites with like neighbours, and to about 0.03 electron. In our tests an imbalance of under 0.2 electron followed the gradient poorly.", "At In1, In2, In3, In4 and Sn, a coarser mesh of k-points may change the gradient by up to a quarter, or by 0.04 × 10²¹ V/m² where it is small.", "Where the asymmetry is near 1, Vzz's sign and axis say little.", "The remaining notes are on the crystal's structure and ground state.", "The crystal's relaxation moved far from the starting structure."]}, "run_times": {"this_property": ["r²SCAN single point with electric field gradients, 2 runs (12 atoms): 7 s (270 k-points) and 18 s (600 k-points) on 16 vCPUs (AMD EPYC).", "r²SCAN single point (12 atoms, 270 k-points): 11 s on 16 vCPUs (AMD EPYC).", "Together these used 9.6 vCPU-minutes."]}}